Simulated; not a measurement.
{"formula": "BiCr2GeO8", "space_group": "Cmmm", "property": "orbital make-up of the electronic states", "method": {"name": "r²SCAN+U (U = 1 eV on Cr), with Löwdin's projections of the states", "program": "our DFT code", "known_error": "In our tests on eleven compounds of Cr to Ni, VASP's U, which acts on other orbitals than our DFT code's, gave the d states 1 to 9 points more of the valence edge, in one made the lowest empty state another band's, and moved the d states' centre up by up to 0.4 eV and the anion's p down by up to 0.6 in the five where those were compared, while another choice of orbitals often changes a share by 10 to 60% of itself."}, "notes": ["Our DFT code projects the states on free atoms' orbitals, made orthogonal by Löwdin's method, and our own script averages over energy, so counts and shares are approximate.", "A shell's centre is the mean energy of the middle 80% of its filled states, over all its element's atoms, and its marks are the means around their 10% and 90% points. Its count includes its share of the bonds, so a formally empty shell has one too.", "What a shell has below the lowest energy that is counted, as in the 2s bands of N, O and F, is left out, so its count can be short.", "Energies are from the Fermi level, and states are counted down to −12 eV, or −17 for Bi 6s and Ge 4s. A shell may have gaps between its marks, so its centre is a mean and needn't be a level. Weight in a distant band can pull a mark far out, and the centre too.", "The U lowers the filled states of the shell that it acts on and raises the empty ones, so these figures depend on its size.", "Densities of states are of both spins, and are converged to about 5%, except beside narrow peaks and in dips. Those at the Fermi level are averaged over about 0.1 eV, so beside a steep edge they take in its tail.", "The rest of the states lies in shells that aren't named, such as most elements' outer s, or in no orbital, as between the atoms. Most metals' empty p shells aren't projected on, so their neighbours' counts and shares take in part of that weight.", "These states are calculated without spin–orbit coupling, which would split Bi 6p.", "The remaining notes are on the crystal's structure and ground state.", "r²SCAN+U can choose the wrong magnetic order, or give one to a crystal that really has none."], "caution": "The crystal's structure or ground state is in some doubt; see the notes after the results.", "values": {"filled_shells": {"Bi 6s": {"electrons_per_atom": 1.0, "centre_eV": -10.07, "lower_mark_eV": -10.6, "upper_mark_eV": -6.3}, "Bi 6p": {"electrons_per_atom": 1.1, "centre_eV": -5.34, "lower_mark_eV": -6.7, "upper_mark_eV": -2.8}, "Cr 3d": {"electrons_per_atom": 4.0, "centre_eV": -2.8, "lower_mark_eV": -5.7, "upper_mark_eV": -0.5}, "Ge 4s": {"electrons_per_atom": 0.6, "centre_eV": -8.61, "lower_mark_eV": -9.9, "upper_mark_eV": -6.4}, "Ge 4p": {"electrons_per_atom": 0.9, "centre_eV": -5.64, "lower_mark_eV": -6.7, "upper_mark_eV": -3.2}, "O 2p": {"electrons_per_atom": 4.9, "centre_eV": -3.6, "lower_mark_eV": -6.7, "upper_mark_eV": -1.5}}, "states_at_the_fermi_level_per_eV_per_atom": 0.24, "mean_states_per_eV_per_atom_in_ranges_from_the_fermi_level": {"−1.5 to 0 eV": 0.36, "−0.3 to 0 eV": 0.27, "0 to 0.3 eV": 0.21, "0 to 1.5 eV": 0.083}, "shares_at_the_fermi_level_percent": {"O 2p": 51, "Cr 3d": 44, "Ge 4p": 1, "the rest": 3}, "states_at_the_fermi_level_per_eV_per_atom_of_its_element": {"Bi 6s": 0.005, "Bi 6p": 0.013, "Cr 3d": 0.62, "Ge 4s": 0.004, "Ge 4p": 0.021, "O 2p": 0.18}}, "structure": {"cell": {"a": 6.428, "b": 6.461, "c": 6.112}, "sites": [["Bi", "2a", 0, 0, 0], ["Cr", "4l", 0, 0.5, 0.2634], ["Ge", "2d", 0, 0, 0.5], ["O", "4g", 0.3197, 0, 0], ["O", "4h", 0.3028, 0, 0.5], ["O", "8n", 0, 0.1973, 0.2732]], "relaxed_in": "r²SCAN+U (U = 1 eV on Cr)", "starting_structure": "a calculated one from the Alexandria database"}, "ground_state": {"method": "r²SCAN+U", "program": "our DFT code", "energy_above_hull_meV_per_atom": 103, "magnetic_order": "ferromagnetic"}, "notes_on_the_results": {"notes": ["Within 1.5 eV of the Fermi level the density of states, per eV and atom and averaged over about 0.1 eV, is highest (0.69) at the lower end of that range. Within 1.5 eV of the Fermi level it is lowest (0.006) at +0.65 eV.", "The remaining notes are on the crystal's structure and ground state.", "The electrons with a U may settle in several states, and this is the lowest that a search found in this cell.", "The crystal comes out as a metal with its U, which suits insulators: a U favours moments, and an order of charges or orbitals that would open a gap can be missed."]}, "run_times": {"this_property": ["Our DFT code, r²SCAN+U single point with density of states (12 atoms, 384 k-points, 2,475-point k-mesh for the density of states, spin-polarised): 83 s on 16 vCPUs (Intel Xeon)."]}}